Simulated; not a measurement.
{"formula": "Rb3NaCe2S6", "space_group": "C2/m", "property": "orbital make-up of the electronic states", "method": {"name": "r²SCAN+rVV10, with Löwdin's projections of the states", "program": "our DFT code", "known_error": "In our tests on 61 crystals, our DFT code and VASP agreed within 0.05 eV on a centre and 1 point on a share nine times in ten, but another choice of orbitals often changes a share by 10 to 60% of itself, and typically moves a centre by 0.1 eV, or by 0.3 for an early metal's d and 0.7 for a metal's p."}, "notes": ["Our DFT code projects the states on free atoms' orbitals, made orthogonal by Löwdin's method, and our own script averages over energy, so counts and shares are approximate.", "A shell's centre is the mean energy of the middle 80% of its filled states, over all its element's atoms, and its marks are the means around their 10% and 90% points. Its count includes its share of the bonds, so a formally empty shell has one too.", "Energies are from the valence-band top, and states are counted down to −12 eV, or −17 for Rb 4p, Ce 5d and S 3p. A shell may have gaps between its marks, so its centre is a mean and needn't be a level. Weight in a distant band can pull a mark far out, and the centre too.", "The shares of the highest filled and the lowest empty state are means over any states that are degenerate with them. Those within 0.3 eV can differ, since a flatter band nearby can outweigh that state.", "The rest of the states lies in shells that aren't named, such as most elements' outer s, or in no orbital, as between the atoms. Most metals' empty p shells aren't projected on, so their neighbours' counts and shares take in part of that weight.", "The d shell of Ce is wide enough to take in part of the neighbours' states, so its weight in the filled states can be too high.", "These states are calculated without spin–orbit coupling, which would split Ce 4f and Rb 4p.", "The remaining notes are on the crystal's structure and ground state.", "r²SCAN leaves the 4f electron of trivalent Ce at the Fermi level, which can make an insulator a metal. A partly filled 4f shell has several states in r²SCAN, and a calculation can end in one that is up to 0.1 eV per atom above the lowest.", "The gap in r²SCAN+rVV10 is typically 20 to 30% too narrow, by our tests."], "caution": "The crystal's structure or ground state is in some doubt; see the notes after the results.", "structure": {"cell": {"a": 7.185, "b": 12.437, "c": 7.908, "beta": 107.41}, "sites": [["Rb", "2a", 0, 0, 0], ["Rb", "4g", 0, 0.3439, 0], ["Na", "2d", 0, 0.5, 0.5], ["Ce", "4h", 0, 0.1674, 0.5], ["S", "4i", 0.2081, 0, 0.6915], ["S", "8j", 0.245, 0.3207, 0.6976]], "relaxed_in": "r²SCAN+rVV10", "starting_structure": "a calculated one from the Alexandria database"}, "values": {"filled_shells": {"Rb 4p": {"electrons_per_atom": 6.0, "centre_eV": -9.78, "lower_mark_eV": -10.5, "upper_mark_eV": -9.5}, "Ce 5d": {"electrons_per_atom": 2.1, "centre_eV": null, "lower_mark_eV": null, "upper_mark_eV": -0.8}, "Ce 4f": {"electrons_per_atom": 1.0, "centre_eV": -0.35, "lower_mark_eV": -1.0, "upper_mark_eV": -0.1}, "S 3p": {"electrons_per_atom": 4.8, "centre_eV": -0.9, "lower_mark_eV": -1.8, "upper_mark_eV": -0.1}}, "shares_within_0.3_eV_of_the_valence_band_top_percent": {"S 3p": 84, "Ce 4f": 12, "Ce 5d": 1, "the rest": 3}, "shares_within_0.3_eV_of_the_conduction_band_bottom_percent": {"Ce 4f": 97, "S 3p": 2, "Ce 5d": 1, "the rest": 1}, "shares_of_the_highest_filled_state_percent": {"S 3p": 83, "Ce 4f": 15, "the rest": 2}, "shares_of_the_lowest_empty_state_percent": {"Ce 4f": 100}}, "ground_state": {"method": "r²SCAN+rVV10", "program": "our DFT code", "energy_above_hull_meV_per_atom": 0, "magnetic_order": "none"}, "notes_on_the_results": {"notes": ["Part of Ce 5d lies far down, among the s bands, which pull its lower mark down to −10.8 eV, and can pull its centre too, which comes out at −2.63 eV, so neither is given as a value.", "The highest energy at which Rb 4p holds most of the states is −9.16 eV, and the next band begins 6.90 eV above that.", "The remaining notes are on the crystal's structure and ground state.", "Its Ce comes out tetravalent, with no moment, which is doubtful in a compound without N, O, F or Cl: in our tests Ce was trivalent in all 30 such compounds that had a gap and a measured structure, though most of their formulas ask for that. So the real crystal, if it exists, may have moments on Ce, and then a narrower gap or none, whatever the method's usual error."]}, "run_times": {"this_property": ["Our DFT code, r²SCAN+rVV10 single point with density of states (12 atoms, 4×4×4 k-mesh, 648-point k-mesh for the density of states): 48 s on 16 vCPUs (Intel Xeon)."]}}